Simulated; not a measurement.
{"formula": "Fe5O7", "space_group": "Cm", "property": "Bader charges", "method": {"name": "r²SCAN+U (U = 2.5 eV on Fe), with Bader's analysis of the density", "program": "our DFT code", "known_error": "In our tests on over 100 crystals, our DFT code's and VASP's mean charges of an element differed by 0.01 e in the median, and by about 0.3 e at most, in perchlorates, where our DFT code's match a calculation with all the electrons."}, "notes": ["Sites are numbered by element in the order of the structure's list, and are given only where an element's atoms differ by 0.05 e or more.", "A Bader charge is not an oxidation state: in a salt it's usually smaller, and in an alloy it also counts how the atoms share the space.", "Our own script averages the atoms' charges, and gives any maximum of the density on a bond between two like atoms of a non-metal or metalloid to those atoms.", "The remaining notes are on the crystal's structure and ground state.", "In our tests on oxides, the gap in r²SCAN with a U missed measured ones by 0.5 eV on average, and was about as often too wide as too narrow.", "r²SCAN+U can choose the wrong magnetic order, or give one to a crystal that really has none.", "With a U, an order of the d orbitals can distort a crystal far more than it really does."], "values": {"mean_charges_e": {"Fe": 1.81, "O": -1.29}, "charges_of_unlike_sites_e": {"Fe1": 1.88, "Fe2": 1.88, "Fe3": 1.9, "Fe4": 1.88, "Fe5": 1.51}, "mean_basin_volumes_Å3": {"Fe": 7.8, "O": 11.2}}, "structure": {"cell": {"a": 9.618, "b": 2.882, "c": 8.766, "beta": 105.06}, "sites": [["Fe", "2a", 0, 0, 0], ["Fe", "2a", 0.1067, 0, 0.4028], ["Fe", "2a", 0.2171, 0, 0.826], ["Fe", "2a", 0.4116, 0, 0.5965], ["Fe", "2a", 0.8072, 0, 0.2221], ["O", "2a", 0.062, 0, 0.6267], ["O", "2a", 0.1435, 0, 0.1955], ["O", "2a", 0.369, 0, 0.0422], ["O", "2a", 0.4572, 0, 0.3697], ["O", "2a", 0.6069, 0, 0.9083], ["O", "2a", 0.7632, 0, 0.4692], ["O", "2a", 0.844, 0, 0.7705]], "relaxed_in": "r²SCAN+U (U = 2.5 eV on Fe)", "starting_structure": "a calculated one from the Materials Project"}, "ground_state": {"method": "r²SCAN+U", "program": "our DFT code", "energy_above_hull_meV_per_atom": 126, "magnetic_order": "ferrimagnetic"}, "notes_on_the_results": {"notes": ["The remaining notes are on the crystal's structure and ground state.", "The crystal's relaxation began in space group C2/m with 12 atoms in the primitive cell, and didn't keep that symmetry."]}, "run_times": {"this_property": ["Our DFT code, r²SCAN+U single point with Bader charges (12 atoms, 960 k-points, spin-polarised): 90 s on 16 vCPUs (AMD EPYC)."]}}